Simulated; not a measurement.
{"formula": "Ni2HfGa", "space_group": "Fm-3m", "property": "relaxed structure and ground state", "method": {"name": "r²SCANh", "program": "dft", "in_general": "The crystal is relaxed with density functional theory in a plane-wave PAW code, using r²SCANh, a hybrid of r²SCAN with a tenth of exact exchange, with spin. DFT starts from a learned potential's guess (PET-MAD or PET-OMat) where that lies near the starting structure, and from the starting structure too where the guess goes far. A few collinear magnetic orders are tried wherever a moment survives, and the relaxation keeps the starting symmetry unless such an order lowers it. All this is at 0 K, for perfectly ordered crystals, without zero-point energy, spin–orbit coupling, a Hubbard U or long-range dispersion forces. Here r²SCAN relaxes each crystal first and searches its magnetic orders. r²SCANh then relaxes it again on a coarser k-mesh, and its energy is corrected to the usual mesh by the change that r²SCAN shows between the two. That leaves an error of about 2 meV per atom in an insulator, and up to 20 in a metal. Where both functionals give a crystal no moments and a gap of over 0.15 eV, and r²SCAN shows that the coarser mesh displaces its structure, that is corrected in the same way.", "caveats": ["Elemental Ni's magnetic order and energy are in doubt, since its d orbitals have several states. In our tests in HSE06, a ferromagnet of lower symmetry lay 0.05 eV per atom below the cubic one that was compared."]}, "notes": ["r²SCANh began from r²SCAN's result, and ran on a coarser k-mesh. Its energy is corrected to the usual mesh by the change that r²SCAN shows between the two, which in a metal leaves it uncertain by 5 to 20 meV per atom.", "Elemental Ni's magnetic order and energy are in doubt, since its d orbitals have several states. In our tests in HSE06, a ferromagnet of lower symmetry lay 0.05 eV per atom below the cubic one that was compared."], "values": {"volume_Å3_per_atom": 13.59, "density_g_per_cm3": 11.17, "formation_energy_eV_per_atom": -0.571, "band_gap_eV": 0.0, "magnetic_order": "ferromagnetic", "net_spin_moment_μB_per_formula_unit": 0.49, "largest_atomic_spin_moment_μB": 0.2}, "structure": {"cell": {"a": 6.014}, "sites": [["Ni", "8c", 0.25, 0.25, 0.25], ["Hf", "4a", 0, 0, 0], ["Ga", "4b", 0.5, 0.5, 0.5]], "relaxed_in": "r²SCANh", "starting_structure": "a measured one from the Crystallography Open Database", "before_relaxation": {"space_group": "Fm-3m", "cell": {"a": 6.045}, "sites": [["Ni", "8c", 0.25, 0.25, 0.25], ["Hf", "4a", 0, 0, 0], ["Ga", "4b", 0.5, 0.5, 0.5]]}}, "measured": ["Measured at an unlisted temperature: a = 6.045 Å (Materials Letters 1, 90, 1983; COD 1523077). The relaxed volume is 1.5% smaller."], "notes_on_the_results": {"notes": ["Relaxed Ni₂HfGa: space group Fm-3m, 4 atoms in the primitive cell, 13.59 Å³ per atom, 11.17 g/cm³", "Neighbours: Ni has 4 Hf at 2.60 Å, 4 Ga at 2.60 Å and 6 Ni at 3.01 Å. Hf has 8 Ni at 2.60 Å and 6 Ga at 3.01 Å. Ga has 8 Ni at 2.60 Å and 6 Hf at 3.01 Å.", "Formation energy: −0.571 eV per atom, from ferromagnetic fcc Ni (space group Fm-3m), hcp Hf (space group P6_3/mmc) and α-Ga (space group Cmce).", "Magnetism: ferromagnetic, with a net moment of 0.49 μB per formula unit (μ₀M = 0.104 T). The moments within atomic spheres, whose radii are about 0.4 of each atom's shortest bond and so grow with it, are Ni 0.20 μB. r²SCAN gives smaller moments or none. These came from a start with parallel high spins in r²SCANh, which ended 1 meV per atom below its run from r²SCAN's state, before any atom moved. Opposed spins of that size weren't tried, so they may lie lower.", "r²SCAN had relaxed the crystal to 13.66 Å³ per atom.", "Band gap (r²SCANh): none, so it is a metal."]}, "run_times": {"this_calculation": ["r²SCAN single point, 21 runs: from 4 s (4 atoms, 8×8×8 k-mesh, light settings) to 27 s (8 atoms, 256 k-points, spin-polarised, light settings) on 4 vCPUs, summing to 3.9 min.", "r²SCAN relaxation, 2 runs (4 atoms, 4 steps): 7 s (9×9×9 k-mesh) and 13 s (16×16×16 k-mesh) on 4 vCPUs (AMD EPYC).", "r²SCANh single point, 3 runs (4 atoms, 432 k-points): from 17 s to 1.8 min (spin-polarised) on 16 vCPUs, summing to 3.5 min.", "r²SCANh relaxation, 2 runs (4 atoms, 432 k-points): 86 s (4 steps) and 6.3 min (spin-polarised, 3 steps) on 16 vCPUs (Intel Xeon).", "Together these used 3.3 vCPU-hours."]}}